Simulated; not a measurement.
{"formula": "GaAlSb2", "space_group": "P-4m2", "property": "point defect", "of": {"defect": "Al on Ga's site"}, "method": {"name": "r²SCAN+rVV10 supercell at one k-point, searched from several starting structures in PBEsol, corrected for its size, and set against HSE06's band edges, with the energies of the states that are stable or nearly so from a larger supercell of 96 atoms", "program": "VASP 6.6.1, with our DFT code for the band edges and the permittivity, and pydefect 0.10.1 for the correction", "known_error": "This sort of defect wasn't checked systematically, but donors' levels deeper than 0.1 eV were 0.4 eV from measured ones on average, and anion vacancies' 0.6 eV; formation energies were 0.5 eV off for Schottky and Frenkel pairs, nearly all in halides, and a like calculation of neutral oxygen vacancies was 0.8 eV off; those tests had no larger supercell."}, "notes": ["Charges from +2 to −2 were calculated, in a supercell of 48 atoms whose images lie 11.5 Å apart. There, at one mean-value k-point, away from Γ, VASP relaxed 14 defect structures with PBEsol, and then, with r²SCAN+rVV10, the best at each charge that the defect held. A relaxation stops, often at its first step in the second functional, once it is predicted to gain under 4 meV more in the first or 8 meV in the second, and that gain is counted. One that runs out of steps may have up to 50 meV left. The size correction (after Kumagai and Oba) uses a static permittivity of 13.6.", "An electron that might trap itself beside it wasn't sought. Only the nearest neighbours are listed, so longer bonds may be left out.", "The remaining notes are on the crystal's structure and ground state.", "Without spin–orbit coupling, a narrow gap in r²SCAN+rVV10 of a compound of Sb, Te, Hg or Tl can be too wide as well as too narrow.", "With spin–orbit coupling a gap in r²SCAN+rVV10 is usually too narrow, so it needn't be nearer the real one than the gap without."], "caution": "Some of these results are doubtful; see the notes after them.", "values": {"host_band_gap_eV": 1.1, "stable_charges": [0], "transition_levels": [], "formation_energy_with_fermi_level_at_valence_band_top_eV": {"0": 0.01}, "formation_energy_with_fermi_level_in_mid_gap_eV": 0.01, "growth_for_these_energies": {"favours_the_defect": "most", "chemical_potentials_from_elements_at_0_K_eV": {"Al": -0.47, "Ga": -0.41}, "in_equilibrium_with": ["solid AlSb from the Materials Project"]}}, "structure": {"cell": {"a": 4.338, "c": 6.129}, "sites": [["Ga", "1a", 0, 0, 0], ["Al", "1c", 0.5, 0.5, 0.5], ["Sb", "2g", 0, 0.5, 0.2487]], "relaxed_in": "r²SCAN+rVV10", "starting_structure": "an ordered model of a disordered alloy, made by putting other elements into a structure from the Materials Project or the Crystallography Open Database and relaxing it with the learned potential PET-OMat"}, "ground_state": {"method": "r²SCAN+rVV10", "program": "our DFT code", "energy_above_hull_meV_per_atom": 4, "magnetic_order": "none"}, "notes_on_the_results": {"notes": ["Aligned by the mean electrostatic potential, HSE06's valence-band top lies 0.17 eV below r²SCAN+rVV10's, and its conduction-band bottom 0.20 eV above r²SCAN+rVV10's, whose gap is 0.73 eV with the supercell's settings. These values leave out spin–orbit coupling, which narrows the ground state's gap by 0.21 eV. Unless it is said below, a deep level stays put while those edges move, so its depth changes by that edge's shift.", "With r²SCAN+rVV10, VASP also relaxed the states that are stable or nearly so in a larger supercell, of 96 atoms whose images lie 15.0 Å apart, and corrected them likewise. That changed their energies by 0.00 eV at 0. The results include those changes, while the structures and any other state's energy are the first cell's. Counting from the valence-band top, the first cell alone gave no level in the gap.", "The defect is neutral at every Fermi level, with no level in the gap.", "At a charge of 0, it has 4 Sb at 2.66 Å, where Ga had 4 Sb at 2.65 Å.", "These energies put the crystal 4 meV per atom above its competing phases of other formulas, which is within the functional's error, so it is taken as level with them, which narrows the chemical potentials' range or fixes them.", "Another form of this crystal is 1 meV per atom lower, so this one may be unstable to a distortion that this supercell can't hold."]}, "run_times": {"this_property": ["Our DFT code, r²SCAN single point, 2 runs (4 atoms): 5 s (72 k-points) and 13 s (360 k-points) on 4 vCPUs.", "Our DFT code, r²SCAN single point with band energies, 5 runs (4 atoms, 245 k-points): from 7 s (bands at 7 k-points) to 17 s (bands at 100 k-points) on 4 vCPUs, summing to 53 s.", "Our DFT code, HSE06 single point with band energies (4 atoms, 108 k-points, bands at 2 k-points): 31 s on 16 vCPUs (Intel Xeon).", "Our DFT code, r²SCAN DFPT Γ-point phonons, permittivity and Born charges with their ground state (4 atoms, 245 k-points, 1,568-point k-mesh for the density and further k-points of its own for the field's response): 66 s on 16 vCPUs (Intel Xeon).", "pydefect, finite-size charge corrections, 13 runs: 2 to 3 s each on 4 vCPUs, summing to 28 s.", "Its runs, timed or not, include those on the perfect crystal, and any on an element, but not those behind its hull of competing phases."]}}